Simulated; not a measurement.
{"formula": "Sr3CaTi4O12", "space_group": "C2", "property": "elastic stiffness", "method": {"name": "r²SCAN, from the stresses under small strains with the atoms relaxed, at 0 K", "program": "dft", "known_error": "In our tests of r²SCAN on semiconductors and insulators without moments, the bulk modulus was typically 6% from the measured one (167 crystals), and the shear modulus 4%, mostly too high (57)."}, "notes": ["The remaining notes are on the crystal's structure and ground state.", "The gap in r²SCAN is typically 20 to 30% too narrow, by our tests."], "caution": "Some of these results are doubtful; see the notes after them.", "values": {"bulk_modulus_GPa": null, "shear_modulus_GPa": null, "young_modulus_GPa": null, "poisson_ratio": null, "elastically_stable": null, "elastic_constants_GPa": null, "density_g_per_cm3": 4.85}, "structure": {"cell": {"a": 9.505, "b": 5.522, "c": 9.495, "beta": 109.28}, "sites": [["Sr", "2a", 0, 0, 0], ["Sr", "4c", 0.2499, 1.0025, 0.7498], ["Ca", "2b", 0, 0.4925, 0.5], ["Ti", "4c", 0.1251, 0.4971, 0.873], ["Ti", "4c", 0.1259, 0.9956, 0.3763], ["O", "2a", 0, 0.4681, 0], ["O", "2b", 0, 0.9411, 0.5], ["O", "4c", 0.0133, 0.2571, 0.7363], ["O", "4c", 0.0134, 0.7553, 0.2415], ["O", "4c", 0.2271, 0.2718, 0.5088], ["O", "4c", 0.2398, 0.761, 0.0085], ["O", "4c", 0.25, 0.5491, 0.7489]], "relaxed_in": "r²SCAN", "starting_structure": "a calculated one from the Materials Project"}, "ground_state": {"method": "r²SCAN", "program": "dft", "energy_above_hull_meV_per_atom": 10, "magnetic_order": "none"}, "notes_on_the_results": {"notes": ["A strain of about 1% moves atoms by up to 0.24 Å, too far for the stresses to be taken as linear in it, so there are no reliable elastic constants. The crystal is very soft along that motion, or unstable. Atoms of the site O3, counting that element's sites in the structure's order, move furthest, one of them roughly along [01−1], under the strain ε₅ = −1.5%, ε₆ = +1.5% (x along a and y in the plane of a and b).", "A linear fit to the stresses all the same gives, in GPa, C₁₁ = 311, C₁₂ = 108, C₁₃ = 105, C₂₂ = 270, C₂₃ = 71.5, C₃₃ = 311, C₄₄ = 55.0, C₅₅ = 63.2, C₆₆ = 83.1, C₁₅ = 22.2, C₂₅ = −35.6, C₃₅ = −1.3, C₄₆ = −37.1 (atoms relaxed under strains of about 1%, x along a and y in the plane of a and b). Hill's mean of those gives a bulk modulus of 161 GPa and a shear modulus of 70.2 GPa. These numbers may be far off, and don't count as results."]}, "run_times": {"this_property": ["r²SCAN relaxation in a fixed cell for the elastic constants, 7 runs (20 atoms, 81 k-points): from 19 s (6 steps) to 1.8 min (10 steps) on 16 vCPUs, summing to 6.0 min.", "r²SCAN relaxation in a fixed cell for the elastic constants (20 atoms, 81 k-points, 11 steps): 6 s on one H100 GPU.", "Together these used 97 vCPU-minutes and 6 s of an H100."]}}